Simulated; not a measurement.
{"formula": "SiC", "space_group": "R3m", "property": "point defect", "of": {"defect": "N on C's site", "site": ["C", "3a", 0, 0, 0.4723]}, "method": {"name": "r²SCAN supercell at one k-point, searched from several starting structures in PBEsol, corrected for its size, and set against HSE06's band edges", "program": "VASP 6.6.1, with our DFT code for the band edges and the permittivity, and pydefect 0.10.1 for the correction", "known_error": "Twenty donors' levels were 0.15 eV from measured ones on average, but the seven deeper than 0.1 eV were 0.4 off and the worst 1.4; formation energies were 0.5 eV off for Schottky and Frenkel pairs, nearly all in halides, and a like calculation of neutral oxygen vacancies was 0.8 eV off."}, "notes": ["The remaining notes are on the crystal's structure and ground state.", "The gap in r²SCAN is typically 20 to 30% too narrow, by our tests."], "caution": "Some of these results are doubtful; see the notes after them.", "values": {"host_band_gap_eV": 2.92, "stable_charges": [1, 0], "transition_levels": [{"charges": "+1/0", "above_valence_band_eV": 2.86, "below_conduction_band_eV": 0.06, "kind": "shallow donor"}], "formation_energy_with_fermi_level_at_valence_band_top_eV": {"+1": -1.26, "0": 1.61}, "formation_energy_with_fermi_level_in_mid_gap_eV": 0.2, "growth_for_these_energies": {"favours_the_defect": "most", "chemical_potentials_from_elements_at_0_K_eV": {"N": -2.25, "C": -0.6}, "in_equilibrium_with": ["elemental Si", "solid Si₃N₄ from the Materials Project"]}}, "measured": ["Measured on SiC (27R, R3m): defect level below the conduction band 0.03 eV (single crystal, for N, donor, thermal ionization energy at nitrogen concentration about 3e18 cm-3)."], "structure": {"cell": {"a": 3.078, "c": 68.004}, "sites": [["Si", "3a", 0, 0, 0], ["Si", "3a", 0, 0, 0.0741], ["Si", "3a", 0, 0, 0.1482], ["Si", "3a", 0, 0, 0.2223], ["Si", "3a", 0, 0, 0.2963], ["Si", "3a", 0, 0, 0.4445], ["Si", "3a", 0, 0, 0.5926], ["Si", "3a", 0, 0, 0.7037], ["Si", "3a", 0, 0, 0.8519], ["C", "3a", 0, 0, 0.0278], ["C", "3a", 0, 0, 0.1019], ["C", "3a", 0, 0, 0.1759], ["C", "3a", 0, 0, 0.25], ["C", "3a", 0, 0, 0.3241], ["C", "3a", 0, 0, 0.4723], ["C", "3a", 0, 0, 0.6205], ["C", "3a", 0, 0, 0.7316], ["C", "3a", 0, 0, 0.8797]], "relaxed_in": "r²SCAN", "starting_structure": "a measured one from the Crystallography Open Database"}, "ground_state": {"method": "r²SCAN", "program": "our DFT code", "energy_above_hull_meV_per_atom": 0, "magnetic_order": "none"}, "notes_on_the_results": {"notes": ["Charges from +1 to −1 were calculated, in a supercell of 162 atoms whose images lie 9.2 Å apart. There, at one mean-value k-point, away from Γ, VASP relaxed twelve defect structures with PBEsol, and then, with r²SCAN, the best at each charge that the defect held. A relaxation stops, often at its first step in the second functional, once it is predicted to gain under 4 meV more in the first or 8 meV in the second, and that gain is counted. One that runs out of steps may have up to 50 meV left. The size correction (after Kumagai and Oba) uses a static permittivity of 9.8 to 10.3 by axis. Of three sites it is on the one that is lowest at a charge of +1, by 0.04 and 0.07 eV in PBEsol. Its other charges were started only there, and on another site its levels may differ. Of the nine sites that C has, only three were calculated.", "Aligned by the mean electrostatic potential, HSE06's valence-band top lies 0.49 eV below r²SCAN's, and its conduction-band bottom 0.03 eV above r²SCAN's, whose gap is 2.40 eV with the supercell's settings. Unless it is said below, a deep level stays put while those edges move, so its depth changes by that edge's shift.", "The level (+1/0) is shallow: no deeper state of its electron was found by a search that began in PBEsol, and a hydrogen-like model with a calculated band mass of 0.4 free-electron masses binds it by roughly 0.055 eV.", "At a charge of +1, it has 4 Si at 1.91 Å, where C had 4 Si at 1.89 Å.", "At a charge of −1 the extra electrons spread widely from each of the search's usual starting structures that settled in PBEsol, whose conduction band lies too low. So four distorted starting structures were relaxed again at a k-point where that band lies 0.35 eV higher. The lowest structure that kept those electrons localised gave no such state back at the usual k-point, with its atoms held. A DX centre isn't ruled out.", "N₂ is taken as no richer than at 1000 K and 1 bar, and all else is at 0 K. With the Fermi level less than 1.26 eV above the valence-band top its energy is below zero, so it would form until it had pushed the Fermi level back.", "Only the nearest neighbours are listed, so longer bonds may be left out. HSE06 often makes so wide a gap too narrow, by a few tenths of an eV or, in the widest, by over 2 eV, so levels may lie further from one edge or both than is given, and one just inside the true gap may be missed. The edges' error also passes into the formation energies of charged states, and of those with a shallow or localised carrier."]}, "run_times": {"this_property": ["Our DFT code, r²SCAN single point (18 atoms, 64 k-points): 4 s on 4 vCPUs (Intel Xeon 6975P-C).", "Our DFT code, HSE06 single point with band energies (18 atoms, 64 k-points, bands at 2 k-points): 58 s on 16 vCPUs (Intel Xeon).", "Our DFT code, r²SCAN single point with band energies (18 atoms, 100 k-points, bands at 4 k-points): 8 s on 4 vCPUs (AMD EPYC).", "Our DFT code, r²SCAN DFPT Γ-point phonons, permittivity and Born charges with their ground state (18 atoms, 64 k-points, further k-points of its own for the field's response): 91 s on 4 vCPUs (Intel Xeon 6975P-C).", "pydefect, finite-size charge corrections, 14 runs: 2 to 4 s each on 4 vCPUs, summing to 42 s.", "Its runs, timed or not, include those on the perfect crystal, and any on an element, but not those behind its hull of competing phases."]}}